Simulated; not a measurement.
{"formula": "ScV2Ga4", "space_group": "I4/mmm", "property": "magnetic ground state among collinear orders", "method": {"name": "r²SCAN", "program": "dft", "known_error": "On metals of V to Ni other than oxides and halides in our tests, it told rightly whether a magnet has a net moment or is an antiferromagnet in 82 of 96, made strong magnets' net moments 14% too large on average, and gave moments to 13 of 22 that have no magnetic order."}, "notes": ["The moments are spins alone, and a site's is that within a sphere whose radius is about 0.4 of its atom's shortest bond."], "caution": "Some of these results are doubtful; see the notes after them.", "values": {"magnetic_order": "antiferromagnetic", "kind_of_order_is_decided_in_this_method": true, "net_moment_μB_per_formula_unit": 0.0, "site_moments_μB": {"V": [1.57, -1.57]}, "list_of_orders": [{"order": "the ground state's order (spins opposed in all of the V–V pairs at 2.62 Å and none at 4.57 Å)", "energy_meV_per_magnetic_atom": -131}, {"order": "spins opposed in all of the V–V pairs at 2.62 Å and all at 4.57 Å (0.6 μB on V)", "energy_meV_per_magnetic_atom": -3.6}, {"order": "no moments", "energy_meV_per_magnetic_atom": 0}]}, "structure": {"cell": {"a": 6.468, "c": 5.24}, "sites": [["Sc", "2a", 0, 0, 0], ["V", "4d", 0, 0.5, 0.25], ["Ga", "8h", 0.3011, 0.3011, 0]], "relaxed_in": "r²SCAN", "starting_structure": "a calculated one from the Materials Project"}, "ground_state": {"method": "r²SCAN", "program": "dft", "energy_above_hull_meV_per_atom": 0}, "notes_on_the_results": {"notes": ["By their coarse meshes of k-points, the list's energies can be several meV off.", "Spins are opposed in all of the V–V pairs at 2.62 Å. The spins form alternating (001) layers, 2.6 Å apart. Only some starts reach its moments, and DFT often gives such a metal moments that the real one lacks, so this one's may not be real.", "This is the lowest state found from 16 collinear starts. The list's distances and energies, per V, are from rougher runs with fewer k-points, on one structure close to the final one. With the two compared states relaxed and with the full k-points, this state lies 115 meV per V below the state without moments."]}}